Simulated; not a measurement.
{"formula": "HfZrSbAs", "space_group": "P-3m1", "property": "plasma frequency and Fermi velocity", "method": {"name": "r²SCAN", "program": "The DFT code and BoltzTraP2 26.3.1", "known_error": "In our tests on 28 metals, its plasma frequencies missed the measured ones by 13% in the median and were mostly too high, most of all in the magnets Fe and FeSn, at 1.7 and 2.6 times the measured."}, "notes": ["BoltzTraP2 interpolated the bands from 2459 irreducible k-points. The sums over the Fermi surface are at 300 K, without spin–orbit coupling. The plasma frequency is Drude's, unscreened. All electrons are taken to have one mean free path λ, which isn't calculated. Correlations that make electrons heavier are left out."], "structure": {"cell": {"a": 3.918, "c": 13.261}, "sites": [["Hf", "2d", "1/3", "2/3", 0.1066], ["Zr", "2d", "1/3", "2/3", 0.3917], ["Sb", "2d", "1/3", "2/3", 0.753], ["As", "1a", 0, 0, 0], ["As", "1b", 0, 0, 0.5]], "relaxed_in": "r²SCAN", "starting_structure": "a calculated one from the Open Quantum Materials Database"}, "values": {"plasma_frequency_eV": 2.46, "rms_fermi_velocity_1e5_m_per_s": 4.4, "resistivity_times_mean_free_path_1e-16_ohm_m2": 39.1, "lowest_plasma_frequency_eV": 2.05, "highest_plasma_frequency_eV": 2.64, "resistivity_times_mean_free_path_along_best_axis_1e-16_ohm_m2": 34.3, "resistivity_times_mean_free_path_along_worst_axis_1e-16_ohm_m2": 54.5}, "ground_state": {"method": "r²SCAN", "program": "dft", "energy_above_hull_meV_per_atom": 0, "magnetic_order": "none"}, "notes_on_the_results": {"notes": ["The plasma frequency is 2.64 eV in the ab plane and 2.05 along c, with a root mean square of 2.46. On their own k-mesh, these sums have 0.26 states per eV and atom at the Fermi level.", "The resistivity times λ is 34.3 × 10⁻¹⁶ Ω m² in the ab plane and 54.5 along c, with a harmonic mean of 39.1."]}, "run_times": {"this_property": ["r²SCAN single point with band energies (8 atoms, 300 k-points, bands at 69 k-points): 10 s on 4 vCPUs (AMD EPYC).", "r²SCAN single point with band energies, 9 runs (8 atoms, 300 k-points): from 7 s (bands at 147 k-points) to 29 s (bands at 1,230 k-points) on 16 vCPUs (AMD EPYC), summing to 2.6 min.", "BoltzTraP2, band interpolation and Boltzmann transport, 5 runs (8 atoms): from 4 s (7 bands, 356 irreducible k-points) to 43 s (8 bands, 2,459 irreducible k-points) on 4 vCPUs (AMD EPYC), summing to 66 s.", "Together these used 47 vCPU-minutes."]}}